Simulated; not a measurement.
{"formula": "WCo4Ni15", "space_group": "P4/mmm", "property": "electric field gradients and quadrupole couplings", "method": {"name": "r²SCAN", "program": "our DFT code", "known_error": "These runs use our DFT code's usual PAW data, as the ground state did."}, "notes": ["The gradients are for atoms at rest. Vzz is the tensor's principal value of largest size. A coupling is the size of eQVzz/h, for the isotope's tabulated quadrupole moment Q (Stone, IAEA, INDC(NDS)-0833, 2021). A site's number counts its element's sites in the structure's order.", "Spin–orbit coupling is left out, which can move the gradients at and beside W. In our tests it moved some heavy elements' by next to nothing, and Bi's in Bi₂Se₃ by over half.", "We haven't compared a gradient at W with measurement, so the known error doesn't cover it.", "The gradients are those of the magnetic state, whose order, uneven filling of the orbitals or slight distortion can give a site a gradient or an asymmetry that the structure's symmetry forbids. Where it makes a site's atoms differ, the largest is given. An NQR line leaves out the hyperfine field of that order, which would split it.", "The remaining notes are on the crystal's structure and ground state.", "r²SCAN puts the magnetic metals Cr, Fe and Co too low in energy beside many of their compounds, so one that has been made can seem unstable, most of all where that element is among its competing phases.", "r²SCAN can give a metal moments that are too large, or that the real one lacks, and can choose the wrong order."], "caution": "Some of these results are doubtful; see the notes after them.", "values": {"sites": {"W": {"Vzz_1e21_V_per_m2": 0.1, "asymmetry": 0.0}, "Co1": {"Vzz_1e21_V_per_m2": -2.54, "asymmetry": 0.0, "Vzz_axis": "along c", "isotope": "59Co", "quadrupole_coupling_size_MHz": 25.8, "highest_NQR_line_MHz": 5.54}, "Co2": {"Vzz_1e21_V_per_m2": 0.57, "asymmetry": 0.0, "Vzz_axis": "along c", "isotope": "59Co", "quadrupole_coupling_size_MHz": 5.74, "highest_NQR_line_MHz": 1.23}, "Ni1": {"Vzz_1e21_V_per_m2": -2.91, "asymmetry": 0.0, "isotope": "61Ni", "quadrupole_coupling_size_MHz": 11.4, "highest_NQR_line_MHz": 5.69}, "Ni2": {"Vzz_1e21_V_per_m2": -0.48, "asymmetry": 0.87, "isotope": "61Ni", "quadrupole_coupling_size_MHz": 1.88, "highest_NQR_line_MHz": 1.05}, "Ni3": {"Vzz_1e21_V_per_m2": -0.77, "asymmetry": 0.0, "isotope": "61Ni", "quadrupole_coupling_size_MHz": 3.03, "highest_NQR_line_MHz": 1.52}, "Ni4": {"Vzz_1e21_V_per_m2": 0.42, "asymmetry": 0.0, "isotope": "61Ni", "quadrupole_coupling_size_MHz": 1.66, "highest_NQR_line_MHz": 0.831}, "Ni5": {"Vzz_1e21_V_per_m2": -1.99, "asymmetry": 0.18, "isotope": "61Ni", "quadrupole_coupling_size_MHz": 7.79, "highest_NQR_line_MHz": 3.91}, "Ni6": {"Vzz_1e21_V_per_m2": -0.58, "asymmetry": 0.19, "isotope": "61Ni", "quadrupole_coupling_size_MHz": 2.29, "highest_NQR_line_MHz": 1.15}}}, "structure": {"cell": {"a": 3.523, "c": 17.524}, "sites": [["W", "1a", 0, 0, 0], ["Co", "2g", 0, 0, 0.2058], ["Co", "2g", 0, 0, 0.4012], ["Ni", "1c", 0.5, 0.5, 0], ["Ni", "2e", 0, 0.5, 0.5], ["Ni", "2h", 0.5, 0.5, 0.2031], ["Ni", "2h", 0.5, 0.5, 0.4012], ["Ni", "4i", 0, 0.5, 0.1027], ["Ni", "4i", 0, 0.5, 0.303]], "relaxed_in": "r²SCAN", "starting_structure": "a calculated one from the Alexandria database"}, "ground_state": {"method": "r²SCAN", "program": "our DFT code", "energy_above_hull_meV_per_atom": 45, "magnetic_order": "antiferromagnetic", "kind_of_order_is_decided_in_this_method": false}, "notes_on_the_results": {"notes": ["At Co2, a coarser mesh of k-points changes the gradient by 9%.", "The gradient at Ni1, Ni2, Ni3, Ni4, Ni5 and Ni6 is less sure than the known error says. In our repeats of gradients over 0.3 × 10²¹ V/m² that passed our other checks, our DFT code's and VASP's sizes differed by over a quarter at 17 of 48 sites of Ni, against 4% of the sites of most other elements.", "At W, Ni1, Ni2, Ni3, Ni4, Ni5 and Ni6, a coarser mesh of k-points may change the gradient by up to a quarter, or by 0.04 × 10²¹ V/m² where it is small.", "Where the asymmetry is near 1, Vzz's sign and axis say little.", "The remaining notes are on the crystal's structure and ground state.", "The magnetic order is undecided, since the lowest states are too close to rank with confidence."]}, "run_times": {"this_property": ["Our DFT code, r²SCAN single point with electric field gradients (40 atoms, 242 k-points, spin-polarised): 8.7 min on 16 vCPUs (Intel Xeon).", "Our DFT code, r²SCAN single point with electric field gradients on a coarser k-mesh as a check (40 atoms, 144 k-points, spin-polarised): 7.1 min on 16 vCPUs (Intel Xeon).", "Together these used 4.2 vCPU-hours."]}}